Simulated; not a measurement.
{"material": "amorphous SiO₂/largely crystalline HfO₂ with an oxide layer of 75% Sn and 25% Nd", "family": "dipole layers between amorphous silica and largely crystalline hafnia", "design": {"dopant": "Sn", "codopant": "Nd", "share": 25}, "added_cations_1e14_per_cm2": {"Nd": 1.81, "Sn": 5.44}, "method": "Learned potentials made this structure. NEP89 quenched the two films, and PET-MAD relaxed them, and then, with every mass set to 25 u, melted the middle of the stack at 5000 K, held it at 3200 K for 4.5 ps, cooled it to 1400 K in 9 ps and then to 100 K, and relaxed it. r²SCAN in our DFT code at 500 eV (PAW, Γ point, dipole correction) then relaxed it for up to 12 steps, towards 0.12 eV/Å. Atoms tagged 0 stayed where the potentials put them, and those tagged 2 moved as one body. The undoped stacks' and crystalline oxides' values were calculated beforehand in our DFT code, with the same PAW files. A threshold shift is the vacuum step of a blank, which is the same stack with a layer of HfO₂, less this stack's. The learned potential is poor for open 4f shells, so it melted La in place of Nd, and only the DFT relaxation tells the two apart. There Nd is trivalent, with its 4f electrons held in the core, so their levels are left out of the gap.", "check_against_measurements": "This method missed its check: for six elements, differences between mean shifts were 0.32 V off, where 0.25 was allowed and predicting no change gives 0.44. That supports a large change's direction, and not its size. The other quantities are unchecked. No measured shift was compared for Nd. No measured shift was compared for Sn.", "limits": "There is no silicon channel, gate metal or fixed charge, and the layer was put at the interface by hand. The potentials have no explicit long-range electrostatics. PET-MAD's energies favour large dipoles more than r²SCAN's do, so it probably exaggerates differences between layers. The slab's free faces can set its gap. The melt's height is fixed by an assumed volume for each oxide, which the added thickness mostly repeats.", "note": "This is one small glass. Its step scatters from glass to glass by 0.6 to 1.2 V, depending on the layer, so only the mean of many is a prediction. A state's shares are as our DFT code divides it among the atoms, and another division would give other shares.", "caution": "Some of these results are doubtful; see the notes after them.", "zero_of_the_shifts": "The blank only adds HfO₂ to HfO₂, which should shift nothing, yet its vacuum step lies 0.26 ± 0.05 V from that of the stack with no layer, for an unknown cause. So the zero of these shifts is unsure by about that much, and those from the blank were mostly more negative than the measured ones. This layer's mean shift is negative from the blank and positive from the stack with no layer, so the calculation doesn't show which way it moves a threshold.", "threshold_shift_of_all_cells_V": {"mean": -0.174, "standard_error": 0.07, "cells": 122, "mean_from_the_stack_with_no_layer": 0.072}, "r2SCAN": {"vacuum_step_hafnia_less_silica_eV": -0.558, "slab_gap_eV": 1.85, "highest_filled_state_shares": {"Si": 0.0, "O": 0.96, "Hf": 0.03, "Sn": 0.01, "Nd": 0.0}, "lowest_empty_state_shares": {"Si": 0.04, "O": 0.56, "Hf": 0.0, "Sn": 0.39, "Nd": 0.01}, "threshold_shift_V": -0.815, "largest_force_left_eV_per_angstrom": 0.695, "dopants": {"Nd": {"effective_coordination_number": 4.84, "oxygen_bond_angstrom": 2.357, "share_of_its_oxygens_on_Si": 0.43, "share_of_its_oxygens_on_Hf": 0.5}, "Sn": {"effective_coordination_number": 4.79, "oxygen_bond_angstrom": 2.047, "share_of_its_oxygens_on_Si": 0.42, "share_of_its_oxygens_on_Hf": 0.58}}, "Si_O_Si_bridges": 37, "oxygens_on_one_Si": 22, "O_O_bonds": 0}, "structure_from_the_learned_potentials": {"cell_angstrom": [10.5, 10.5, 29.0], "elements": "Si Si Si O Si O Si O O O O Si Si Si Si O O Si O Si Si O O Si O Si O O Si O O Si O Si O Si Si O Si Si Si O O O O O O O O Si O O O O Si O O O O O O O O O O O O O O O O O O Hf Hf O O O O O O O O O Hf O O O O O O O O Hf O O O Hf O Hf O O Hf O Hf Hf Hf O O O Hf O O Hf Hf O O Hf O O Hf Hf O O O Hf Hf O O Hf Hf O Hf O O O O Hf Hf O O Hf O O O Sn Sn O O O O Sn Nd O O Sn O O O O O O O Sn Sn Nd O", "tags": "10111100011101110101110110100110100001000111000001010100100100000101011121111211211122212221211122121122112222222211222211212111121121211212122111111111111111111111111", "positions_angstrom": [[10.226, 9.439, 14.702], [4.583, 10.281, 6.106], [4.342, 6.167, 10.568], [10.19, 2.601, 11.69], [0.435, 9.09, 11.896], [8.07, 4.061, 10.143], [7.96, 3.932, 8.491], [3.571, 0.845, 5.348], [2.392, 4.998, 7.61], [9.732, 3.184, 14.264], [5.646, 6.655, 9.675], [1.593, 3.836, 16.647], [2.43, 1.911, 5.865], [0.429, 2.989, 13.073], [1.788, 5.422, 14.155], [3.086, 1.149, 10.054], [4.439, 0.126, 7.709], [8.58, 4.418, 14.009], [9.932, 1.533, 7.364], [8.222, 5.313, 11.186], [9.362, 1.207, 11.362], [4.369, 7.355, 11.676], [4.771, 2.489, 8.886], [4.895, 7.171, 16.418], [4.383, 4.631, 11.17], [3.667, 1.329, 8.51], [3.029, 6.39, 9.732], [2.744, 3.464, 5.436], [8.448, 7.494, 6.662], [10.025, 8.743, 13.235], [1.548, 1.868, 13.41], [3.612, 7.319, 6.393], [4.125, 10.267, 13.447], [7.721, 10.218, 5.924], [0.664, 5.128, 5.744], [2.115, 6.365, 8.441], [6.062, 6.389, 8.131], [8.071, 1.21, 12.322], [2.249, 4.91, 5.985], [8.604, 1.15, 8.218], [9.87, 1.815, 5.76], [1.207, 4.416, 12.996], [10.475, 8.365, 10.496], [8.752, 6.53, 10.247], [9.361, 3.34, 5.423], [0.924, 1.578, 5.295], [7.606, 2.42, 8.033], [9.434, 7.773, 7.94], [8.337, 8.736, 5.622], [9.94, 7.288, 9.422], [4.711, 6.505, 7.271], [2.36, 4.401, 15.326], [7.852, 10.403, 7.537], [0.035, 0.126, 11.627], [9.651, 4.77, 6.166], [9.295, 4.494, 7.739], [0.633, 6.285, 9.045], [6.132, 10.405, 5.579], [3.072, 6.178, 5.336], [6.84, 5.894, 11.896], [4.128, 8.732, 5.806], [7.008, 7.414, 7.356], [8.808, 6.131, 5.832], [6.715, 4.896, 8.121], [2.352, 7.602, 7.402], [9.282, 8.519, 15.718], [8.712, 0.802, 5.181], [3.346, 0.518, 16.316], [2.51, 1.845, 7.492], [8.958, 1.03, 9.781], [0.795, 6.5, 14.749], [9.062, 4.977, 12.522], [8.732, 1.567, 23.746], [0.449, 3.34, 19.396], [5.627, 10.278, 19.373], [7.473, 9.172, 18.776], [1.162, 7.681, 17.43], [8.702, 3.318, 21.791], [5.301, 2.159, 12.32], [2.026, 5.684, 19.455], [1.047, 8.553, 23.819], [0.916, 10.3, 18.356], [4.405, 7.068, 17.954], [10.198, 5.038, 20.147], [4.856, 5.056, 22.276], [8.735, 8.56, 23.755], [8.699, 10.307, 21.799], [9.27, 6.831, 18.173], [5.976, 3.309, 21.979], [3.486, 1.56, 23.758], [8.705, 6.818, 21.79], [0.886, 2.408, 16.28], [0.732, 6.812, 21.99], [9.45, 1.888, 16.192], [5.855, 0.004, 17.384], [8.937, 0.264, 17.353], [3.488, 8.551, 23.746], [7.446, 6.809, 23.372], [4.997, 5.735, 15.744], [10.112, 5.064, 22.277], [3.588, 10.058, 18.681], [6.664, 9.575, 11.675], [7.44, 3.313, 23.372], [3.453, 6.789, 21.798], [7.459, 9.47, 16.584], [2.107, 10.471, 19.927], [10.112, 8.559, 22.289], [3.446, 10.312, 21.801], [3.447, 3.3, 21.792], [3.486, 5.047, 23.752], [10.112, 1.561, 22.284], [1.045, 1.562, 23.814], [1.042, 5.062, 23.81], [7.443, 10.311, 23.38], [5.484, 1.661, 16.323], [5.258, 2.773, 18.019], [0.724, 3.311, 21.993], [2.197, 10.307, 23.389], [6.296, 8.557, 23.803], [0.725, 10.309, 22.006], [3.835, 3.202, 19.501], [3.461, 8.212, 13.588], [6.291, 5.06, 23.801], [10.175, 1.497, 20.188], [8.732, 5.068, 23.743], [10.024, 6.547, 16.314], [0.512, 7.015, 19.308], [4.568, 5.027, 20.141], [4.766, 1.482, 20.199], [2.195, 6.803, 23.383], [3.562, 6.856, 19.7], [2.074, 8.308, 19.976], [4.855, 1.561, 22.282], [5.133, 8.466, 20.206], [6.293, 1.566, 23.805], [6.391, 7.85, 16.524], [7.382, 1.133, 19.52], [4.864, 8.555, 22.279], [9.152, 10.41, 19.353], [5.971, 10.31, 21.995], [7.233, 4.721, 19.16], [2.196, 3.307, 23.38], [5.978, 6.806, 21.981], [9.64, 0.438, 14.826], [2.468, 3.557, 17.979], [7.392, 2.912, 18.589], [4.303, 2.638, 10.75], [9.909, 8.641, 20.155], [3.672, 8.173, 15.756], [7.133, 3.782, 13.957], [3.073, 6.179, 13.56], [6.297, 7.761, 12.153], [5.037, 4.568, 13.905], [1.363, 9.569, 15.091], [2.125, 2.062, 19.898], [2.294, 9.345, 17.009], [0.463, 4.883, 17.15], [7.409, 2.439, 16.559], [8.756, 5.469, 15.206], [5.47, 7.856, 13.894], [9.444, 2.856, 18.136], [4.376, 2.397, 14.83], [1.949, 8.765, 12.33], [2.901, 1.0, 14.473], [6.3, 0.538, 13.003], [7.399, 6.818, 19.592], [6.611, 0.293, 14.982]]}, "structure_after_r2SCAN": {"cell_angstrom": [10.5, 10.5, 29.0], "elements": "Si Si Si O Si O Si O O O O Si Si Si Si O O Si O Si Si O O Si O Si O O Si O O Si O Si O Si Si O Si Si Si O O O O O O O O Si O O O O Si O O O O O O O O O O O O O O O O O O Hf Hf O O O O O O O O O Hf O O O O O O O O Hf O O O Hf O Hf O O Hf O Hf Hf Hf O O O Hf O O Hf Hf O O Hf O O Hf Hf O O O Hf Hf O O Hf Hf O Hf O O O O Hf Hf O O Hf O O O Sn Sn O O O O Sn Nd O O Sn O O O O O O O Sn Sn Nd O", "tags": "10111100011101110101110110100110100001000111000001010100100100000101011121111211211122212221211122121122112222222211222211212111121121211212122111111111111111111111111", "positions_angstrom": [[10.755, 9.371, 14.476], [4.583, 10.281, 6.106], [4.36, 6.128, 10.57], [10.337, 2.608, 11.575], [0.752, 9.15, 11.666], [8.149, 4.104, 10.12], [7.96, 3.932, 8.491], [3.571, 0.845, 5.348], [2.392, 4.998, 7.61], [10.093, 3.195, 14.098], [5.702, 6.659, 9.677], [2.156, 3.799, 16.29], [2.43, 1.911, 5.865], [0.74, 3.061, 12.837], [2.182, 5.508, 13.884], [3.106, 1.088, 10.044], [4.439, 0.126, 7.709], [8.85, 4.378, 13.928], [9.932, 1.533, 7.364], [8.337, 5.332, 11.17], [9.551, 1.164, 11.297], [4.544, 7.402, 11.553], [4.771, 2.489, 8.886], [5.473, 7.205, 16.045], [4.447, 4.591, 11.139], [3.667, 1.329, 8.51], [3.056, 6.372, 9.725], [2.744, 3.464, 5.436], [8.448, 7.494, 6.662], [10.43, 8.729, 13.02], [2.002, 2.047, 13.038], [3.612, 7.319, 6.393], [4.265, 10.505, 13.238], [7.721, 10.218, 5.924], [0.664, 5.128, 5.744], [2.115, 6.365, 8.441], [6.062, 6.389, 8.131], [8.33, 0.939, 12.323], [2.249, 4.91, 5.985], [8.604, 1.15, 8.218], [9.87, 1.815, 5.76], [1.471, 4.524, 12.766], [10.674, 8.409, 10.325], [8.792, 6.642, 10.278], [9.361, 3.34, 5.423], [0.924, 1.578, 5.295], [7.606, 2.42, 8.033], [9.434, 7.773, 7.94], [8.337, 8.736, 5.622], [10.0, 7.308, 9.388], [4.711, 6.505, 7.271], [2.888, 4.47, 14.992], [7.852, 10.403, 7.537], [0.336, 0.177, 11.422], [9.651, 4.77, 6.166], [9.295, 4.494, 7.739], [0.631, 6.232, 9.029], [6.132, 10.405, 5.579], [3.072, 6.178, 5.336], [6.956, 5.913, 11.873], [4.128, 8.732, 5.806], [7.008, 7.414, 7.356], [8.808, 6.131, 5.832], [6.715, 4.896, 8.121], [2.352, 7.602, 7.402], [9.824, 8.49, 15.516], [8.712, 0.802, 5.181], [3.878, 0.452, 16.071], [2.51, 1.845, 7.492], [9.023, 1.028, 9.753], [1.181, 6.564, 14.494], [9.251, 4.988, 12.438], [9.419, 1.444, 23.414], [1.133, 3.155, 19.143], [6.266, 10.176, 19.085], [8.075, 9.075, 18.442], [1.751, 7.596, 17.153], [9.389, 3.195, 21.46], [5.701, 2.093, 12.089], [2.735, 5.617, 19.026], [1.734, 8.43, 23.488], [1.552, 10.224, 18.019], [5.088, 6.949, 17.582], [10.947, 4.895, 19.831], [5.543, 4.932, 21.944], [9.422, 8.437, 23.424], [9.386, 10.184, 21.468], [9.887, 6.738, 17.99], [6.663, 3.186, 21.648], [4.173, 1.437, 23.426], [9.392, 6.694, 21.459], [1.596, 2.326, 15.745], [1.419, 6.689, 21.659], [10.011, 1.868, 15.922], [6.459, 0.075, 17.145], [9.535, 0.227, 17.054], [4.174, 8.428, 23.414], [8.133, 6.686, 23.04], [5.612, 5.903, 15.154], [10.799, 4.941, 21.946], [4.233, 9.925, 18.43], [6.737, 9.652, 10.957], [8.127, 3.19, 23.04], [4.14, 6.666, 21.466], [7.987, 9.536, 16.238], [2.71, 10.322, 19.635], [10.799, 8.436, 21.957], [4.133, 10.189, 21.47], [4.134, 3.177, 21.46], [4.172, 4.924, 23.42], [10.8, 1.438, 21.952], [1.732, 1.438, 23.483], [1.73, 4.938, 23.478], [8.13, 10.188, 23.048], [6.021, 1.66, 15.992], [5.873, 2.79, 17.704], [1.411, 3.188, 21.662], [2.884, 10.184, 23.058], [6.984, 8.434, 23.472], [1.412, 10.185, 21.674], [4.476, 3.1, 19.193], [3.782, 8.422, 13.317], [6.978, 4.937, 23.47], [10.876, 1.318, 19.87], [9.42, 4.945, 23.411], [10.473, 6.488, 16.082], [1.184, 6.894, 19.027], [5.236, 4.923, 19.811], [5.458, 1.422, 19.862], [2.882, 6.68, 23.051], [4.257, 6.754, 19.359], [2.745, 8.188, 19.686], [5.542, 1.438, 21.95], [5.838, 8.306, 19.874], [6.98, 1.443, 23.473], [6.917, 7.955, 16.05], [8.049, 1.061, 19.239], [5.55, 8.432, 21.948], [9.776, 10.292, 19.013], [6.658, 10.187, 21.664], [7.913, 4.645, 18.872], [2.883, 3.184, 23.049], [6.665, 6.682, 21.65], [10.243, 0.402, 14.586], [2.923, 3.42, 17.676], [8.008, 2.84, 18.312], [4.351, 2.508, 10.791], [10.609, 8.572, 19.837], [4.217, 8.18, 15.456], [7.408, 3.736, 13.898], [3.462, 6.284, 13.33], [6.528, 7.833, 11.594], [5.304, 4.431, 13.598], [1.91, 9.471, 14.787], [2.814, 1.917, 19.61], [2.891, 9.261, 16.729], [0.942, 4.762, 16.69], [8.03, 2.38, 16.292], [9.112, 5.43, 15.109], [5.934, 8.686, 13.306], [10.141, 2.734, 17.848], [4.719, 2.471, 14.714], [2.29, 8.846, 12.005], [3.121, 1.216, 14.423], [6.44, 0.23, 12.74], [8.04, 6.764, 19.355], [7.037, 0.308, 14.722]]}, "notes_on_the_results": {"known_limit": "Where our DFT code holds a lanthanide's 4f shell in the core, it uses pslibrary's PAW files with an added f projector. That projector was set by agreement with VASP, so a repeat in VASP isn't wholly independent. "}, "run_times": ["melt and quench of 2 cells with the learned potential PET-MAD, 64 runs (167 atoms): 2,183 to 5,127 s each on 4 vCPUs (AMD EPYC, Intel Xeon).", "r²SCAN relaxation in our DFT code, 128 runs (167 atoms): 126 to 1,354 s each on 16 vCPUs (AMD EPYC, Intel Xeon).", "HSE06 single point in our DFT code, 3 runs (167 atoms): 932 to 1,155 s each on 16 vCPUs (Intel Xeon)."]}